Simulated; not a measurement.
{"formula": "SiO2", "space_group": "P3_221", "property": "infrared spectrum", "method": {"name": "r²SCAN, from the harmonic vibrations at Γ and the Born charges", "program": "dft", "known_error": "In our tests of r²SCAN on 200 measured infrared and Raman lines of 41 crystals, half of the frequencies were within 1.6% and nine in ten within 7%, soft ones worst, but no intensity was compared with a measurement."}, "notes": ["By symmetry, the optical modes are 4A1, seen in Raman spectra alone; 4A2, seen in infrared spectra alone; and 8E, seen in both Raman and infrared spectra.", "The lines are at their harmonic, transverse frequencies. Stability away from Γ wasn't calculated. Only some are described one by one, mostly the strongest. Intensities are areas, averaged over directions and for a mole of the formula as it's written. A relative one has the largest as 100. Brackets give the direction of the field that is absorbed. Only the main shares of the kinetic energy are given. A line with no motion named may still stretch bonds.", "The remaining notes are on the crystal's structure and ground state.", "The gap in r²SCAN is typically 20 to 30% too narrow, by our tests."], "structure": {"cell": {"a": 4.922, "c": 5.417}, "sites": [["Si", "3a", 0.4692, 0, "2/3"], ["O", "6c", 0.1446, 0.7313, 0.5485]], "relaxed_in": "r²SCAN", "starting_structure": "a measured one from the Crystallography Open Database"}, "values": {"infrared_active_lines": 12, "strongest_line_cm-1": 1072, "its_intensity_km_per_mol": 1151, "total_intensity_km_per_mol": 2476, "highest_polar_longitudinal_frequency_cm-1": 1243, "lines": [{"frequency_cm-1": 129, "symmetry": "E (⊥ c)", "relative_intensity": 0, "raman_active": true, "kinetic_energy": "O 95%"}, {"frequency_cm-1": 361, "symmetry": "A2 (∥ c)", "relative_intensity": 6, "raman_active": false, "kinetic_energy": "O 89%"}, {"frequency_cm-1": 390, "symmetry": "E (⊥ c)", "relative_intensity": 7, "raman_active": true, "kinetic_energy": "O 70%, Si 30%"}, {"frequency_cm-1": 448, "symmetry": "E (⊥ c)", "relative_intensity": 21, "raman_active": true, "kinetic_energy": "O 80%, Si 20%"}, {"frequency_cm-1": 493, "symmetry": "A2 (∥ c)", "relative_intensity": 11, "raman_active": false, "kinetic_energy": "O 75%, Si 25%"}, {"frequency_cm-1": 775, "symmetry": "A2 (∥ c)", "relative_intensity": 5, "raman_active": false, "kinetic_energy": "Si 92%"}, {"frequency_cm-1": 795, "symmetry": "E (⊥ c)", "relative_intensity": 9, "raman_active": true, "kinetic_energy": "Si 78%, O 22%", "motion": "stretches Si–O"}, {"frequency_cm-1": 1072, "symmetry": "E (⊥ c)", "relative_intensity": 100, "raman_active": true, "kinetic_energy": "O 76%, Si 24%", "motion": "stretches Si–O"}, {"frequency_cm-1": 1080, "symmetry": "A2 (∥ c)", "relative_intensity": 53, "raman_active": false, "kinetic_energy": "O 76%, Si 24%", "motion": "stretches Si–O"}, {"frequency_cm-1": 1164, "symmetry": "E (⊥ c)", "relative_intensity": 2, "raman_active": true, "kinetic_energy": "O 85%", "motion": "stretches Si–O"}], "all_absorbing_lines_cm-1": [129, 264, 361, 390, 448, 493, 695, 775, 795, 1072, 1080, 1164], "their_relative_intensities": [0, 0, 6, 7, 21, 11, 2, 5, 9, 100, 53, 2]}, "measured": ["The measured highest infrared-active phonon that isn't an LO mode is 1157 cm⁻¹, at 1.5 K, by infrared reflectivity, on a single crystal (Winta et al., arXiv:1902.03072, 2019).", "A measured frequency includes anharmonicity, which a harmonic one leaves out, and a mode that the measurement doesn't see can lie higher."], "ground_state": {"method": "r²SCAN", "program": "dft", "energy_above_hull_meV_per_atom": 0, "magnetic_order": "none"}, "notes_on_the_results": {"notes": ["The Born charges, as means over directions and each element's atoms, are 3.38 for Si and −1.69 for O."]}, "run_times": {"this_property": ["r²SCAN DFPT Γ-point phonons, permittivity and Born charges with their ground state (9 atoms, 5×5×5 k-mesh): 54 s on 16 vCPUs (Intel Xeon)."]}}